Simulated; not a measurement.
{"formula": "La2Ru12Si7", "space_group": "P-6", "property": "electric field gradients and quadrupole couplings", "method": {"name": "r²SCAN", "program": "dft", "known_error": "In our tests on 74 crystals, 83 quadrupole couplings of various elements lay typically 10% from the measured ones, and within 25% four times in five, though small ones can be far off."}, "notes": ["The gradients are for atoms at rest. Vzz is the tensor's principal value of largest size. A coupling is the size of eQVzz/h, for the isotope's tabulated quadrupole moment Q (Stone, IAEA, INDC(NDS)-0833, 2021). A site's number counts its element's sites in the structure's order."], "values": {"sites": {"La1": {"Vzz_1e21_V_per_m2": 2.48, "asymmetry": 0.0, "Vzz_axis": "along c", "isotope": "139La", "quadrupole_coupling_size_MHz": 12.3, "highest_NQR_line_MHz": 2.65}, "La2": {"Vzz_1e21_V_per_m2": -1.27, "asymmetry": 0.0, "Vzz_axis": "along c", "isotope": "139La", "quadrupole_coupling_size_MHz": 6.33, "highest_NQR_line_MHz": 1.36}, "Ru1": {"Vzz_1e21_V_per_m2": 6.03, "asymmetry": 0.35, "isotope": "101Ru", "quadrupole_coupling_size_MHz": 67.0, "highest_NQR_line_MHz": 19.7}, "Ru2": {"Vzz_1e21_V_per_m2": 4.38, "asymmetry": 0.76, "isotope": "101Ru", "quadrupole_coupling_size_MHz": 48.8, "highest_NQR_line_MHz": 13.4}, "Ru3": {"Vzz_1e21_V_per_m2": 7.01, "asymmetry": 0.72, "isotope": "101Ru", "quadrupole_coupling_size_MHz": 77.9, "highest_NQR_line_MHz": 21.6}, "Ru4": {"Vzz_1e21_V_per_m2": -7.22, "asymmetry": 0.78, "isotope": "101Ru", "quadrupole_coupling_size_MHz": 80.3, "highest_NQR_line_MHz": 22.0}, "Si1": {"Vzz_1e21_V_per_m2": 2.7, "asymmetry": 0.0}, "Si2": {"Vzz_1e21_V_per_m2": -1.9, "asymmetry": 0.79}, "Si3": {"Vzz_1e21_V_per_m2": 1.22, "asymmetry": 0.39}}}, "structure": {"cell": {"a": 9.621, "c": 3.971}, "sites": [["La", "1a", 0, 0, 0], ["La", "1d", "1/3", "2/3", 0.5], ["Ru", "3j", 0.098, 0.3953, 0], ["Ru", "3j", 0.3941, 0.2052, 0], ["Ru", "3k", 0.0479, 0.7649, 0.5], ["Ru", "3k", 0.5614, 0.1277, 0.5], ["Si", "1e", "2/3", "1/3", 0], ["Si", "3j", 0.0632, 0.6271, 0], ["Si", "3k", 0.2778, 0.0398, 0.5]], "relaxed_in": "r²SCAN", "starting_structure": "a calculated one from the Alexandria database"}, "ground_state": {"method": "r²SCAN", "program": "dft", "energy_above_hull_meV_per_atom": 63, "magnetic_order": "none"}, "notes_on_the_results": {"notes": ["At Ru1, Ru2, Ru3, Ru4, Si1, Si2 and Si3, a coarser mesh of k-points may change the gradient by up to a quarter, or by 0.04 × 10²¹ V/m² where it is small."]}, "run_times": {"this_property": ["r²SCAN single point with electric field gradients, 2 runs (21 atoms): 18 s (325 k-points) and 59 s (784 k-points) on 16 vCPUs."]}}